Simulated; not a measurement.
{"material": "amorphous SiO₂/largely crystalline HfO₂ with an oxide layer of 50% Ge and 50% Sr", "family": "dipole layers between amorphous silica and largely crystalline hafnia", "design": {"dopant": "Ge", "codopant": "Sr", "share": 50}, "added_cations_1e14_per_cm2": {"Ge": 3.63, "Sr": 3.63}, "method": "Learned potentials made this structure. NEP89 quenched the two films, and PET-MAD relaxed them, and then, with every mass set to 25 u, melted the middle of the stack at 5000 K, held it at 3200 K for 4.5 ps, cooled it to 1400 K in 9 ps and then to 100 K, and relaxed it. r²SCAN at 500 eV (PAW, Γ point, dipole correction) then relaxed it for up to 12 steps, towards 0.12 eV/Å. Atoms tagged 0 stayed where the potentials put them, and those tagged 2 moved as one body. The undoped stacks' and crystalline oxides' values were calculated beforehand in the DFT code, with the same PAW files. A threshold shift is the vacuum step of a blank, which is the same stack with a layer of HfO₂, less this stack's.", "check_against_measurements": "This method missed its check: for six elements, differences between mean shifts were 0.32 V off, where 0.25 was allowed and predicting no change gives 0.44. That supports a large change's direction, and not its size. The other quantities are unchecked. No measured shift was compared for Ge. Measured with Sr alone, in other stacks: the most negative of five caps of unknown dose (Kirsch et al., Applied Physics Letters, 2008), whose shifts were 0.25 to 0.6 V in size (Sivasubramani et al., VLSI Symposium 2007).", "limits": "There is no silicon channel, gate metal or fixed charge, and the layer was put at the interface by hand. The potentials have no explicit long-range electrostatics. PET-MAD's energies favour large dipoles more than r²SCAN's do, so it probably exaggerates differences between layers. The slab's free faces can set its gap. The melt's height is fixed by an assumed volume for each oxide, which the added thickness mostly repeats.", "note": "This is one small glass. Its step scatters from glass to glass by 0.6 to 1.2 V, depending on the layer, so only the mean of many is a prediction. A state's shares are as the DFT code divides it among the atoms, and another division would give other shares.", "zero_of_the_shifts": "The blank only adds HfO₂ to HfO₂, which should shift nothing, yet its vacuum step lies 0.26 ± 0.05 V from that of the stack with no layer, for an unknown cause. So the zero of these shifts is unsure by about that much, and those from the blank were mostly more negative than the measured ones.", "threshold_shift_of_all_cells_V": {"mean": -0.64, "standard_error": 0.074, "cells": 128, "mean_from_the_stack_with_no_layer": -0.375}, "r2SCAN": {"vacuum_step_hafnia_less_silica_eV": 0.493, "slab_gap_eV": 3.545, "highest_filled_state_shares": {"O": 0.95, "Si": 0.0, "Hf": 0.05, "Sr": 0.0, "Ge": 0.0}, "lowest_empty_state_shares": {"O": 0.69, "Si": 0.22, "Hf": 0.01, "Sr": 0.05, "Ge": 0.04}, "threshold_shift_V": -1.491, "largest_force_left_eV_per_angstrom": 0.115, "dopants": {"Ge": {"effective_coordination_number": 3.92, "oxygen_bond_angstrom": 1.769, "share_of_its_oxygens_on_Si": 0.13, "share_of_its_oxygens_on_Hf": 0.53}, "Sr": {"effective_coordination_number": 4.57, "oxygen_bond_angstrom": 2.524, "share_of_its_oxygens_on_Si": 0.33, "share_of_its_oxygens_on_Hf": 0.4}}, "Si_O_Si_bridges": 46, "oxygens_on_one_Si": 4, "O_O_bonds": 0}, "structure_from_the_learned_potentials": {"cell_angstrom": [10.5, 10.5, 29.0], "elements": "O O Si Si Si Si O Si O O O Si O O O O O O O O Si Si Si Si O O O O O O O Si O O O O O O Si O Si O O O Si Si Si Si O O Si Si Si O O O Si O O O O O O Si Si Si O O O O O O Hf O O O Hf O Hf O O Hf Hf O Hf O O O O Hf O Hf Hf O O O O O O O O O O O O O O O O Hf O O Hf Hf O Hf O O O O Hf Hf Hf O Hf Hf Hf Hf O O O O O O Hf O O O O Hf Hf O O Hf Sr O Ge O O Sr O Sr O Ge O Ge O O Ge Sr O O O O", "tags": "01000011111001110101001001000010001001101101101111101111101100010011000011211122222122212221112211222121211111121222211212121221121122211211212111111111111111111111", "positions_angstrom": [[1.488, 1.186, 6.868], [1.491, 0.9, 11.236], [5.208, 3.607, 6.212], [2.001, 6.512, 8.433], [0.108, 1.765, 7.563], [2.524, 10.424, 6.642], [0.754, 3.388, 11.512], [6.657, 2.118, 13.543], [2.919, 5.126, 11.66], [3.101, 2.576, 12.342], [7.668, 2.218, 14.873], [10.142, 4.735, 7.862], [2.964, 9.984, 8.161], [10.334, 8.903, 9.791], [3.801, 1.369, 10.059], [7.249, 3.349, 12.624], [0.076, 7.246, 5.069], [7.158, 0.745, 12.785], [6.92, 10.474, 6.081], [3.616, 10.334, 12.289], [5.449, 0.636, 6.415], [6.545, 5.991, 6.354], [4.296, 5.915, 11.344], [3.738, 6.014, 6.077], [5.057, 3.62, 7.829], [8.3, 7.29, 9.744], [7.717, 6.801, 5.598], [5.443, 2.107, 5.735], [2.614, 6.814, 5.244], [1.752, 9.341, 5.71], [2.126, 7.263, 9.813], [5.653, 4.68, 8.892], [9.348, 0.839, 7.053], [1.266, 7.563, 7.437], [8.104, 9.737, 10.879], [9.539, 5.99, 7.042], [3.376, 6.123, 7.662], [4.314, 9.357, 10.067], [0.861, 7.924, 10.616], [9.103, 8.836, 6.183], [3.07, 1.186, 11.522], [0.174, 1.88, 9.202], [10.342, 3.314, 7.082], [8.235, 5.395, 11.603], [9.087, 6.007, 10.357], [9.23, 7.217, 5.998], [2.129, 3.893, 12.336], [6.86, 4.496, 11.573], [4.6, 5.555, 9.793], [9.259, 4.797, 9.269], [0.305, 1.924, 10.831], [4.172, 0.146, 9.04], [3.491, 8.916, 11.416], [10.45, 6.63, 11.052], [1.826, 8.715, 11.661], [9.249, 9.847, 13.331], [8.558, 0.158, 12.152], [7.96, 9.428, 8.278], [9.442, 1.428, 11.55], [6.577, 3.982, 10.05], [6.523, 4.466, 5.786], [3.907, 4.44, 5.649], [3.986, 0.092, 5.895], [8.666, 8.874, 9.644], [1.427, 7.761, 5.82], [8.323, 10.082, 6.851], [5.596, 5.336, 12.141], [4.161, 7.484, 11.788], [5.176, 6.732, 5.887], [1.083, 5.178, 8.473], [6.45, 5.825, 8.004], [5.37, 0.556, 8.034], [7.507, 1.709, 19.846], [2.242, 5.616, 20.203], [7.504, 4.267, 22.109], [0.439, 8.281, 18.194], [5.89, 9.698, 18.252], [9.216, 8.152, 20.069], [7.505, 8.048, 23.488], [0.51, 6.801, 21.907], [4.005, 4.273, 22.119], [5.756, 5.383, 22.392], [4.003, 8.051, 23.494], [3.992, 0.052, 18.419], [5.755, 0.139, 22.401], [0.505, 4.272, 22.118], [9.255, 1.502, 23.881], [5.778, 2.9, 19.939], [2.254, 1.507, 23.888], [4.005, 2.803, 23.512], [5.755, 1.504, 23.878], [0.474, 6.942, 19.762], [7.501, 6.993, 19.659], [2.22, 2.901, 20.034], [2.255, 9.199, 23.925], [2.255, 3.951, 23.932], [3.899, 2.894, 18.17], [5.661, 8.145, 19.569], [9.251, 3.947, 23.93], [0.508, 9.526, 22.108], [3.997, 1.554, 21.925], [7.703, 8.371, 17.985], [2.253, 6.756, 23.872], [0.65, 2.762, 18.004], [7.503, 1.549, 21.923], [9.283, 2.914, 19.862], [0.287, 6.296, 15.018], [5.782, 5.686, 20.236], [9.226, 5.644, 20.186], [5.698, 4.293, 18.488], [9.306, 0.393, 20.294], [3.993, 6.802, 21.908], [9.318, 9.574, 18.628], [0.507, 8.049, 23.493], [5.757, 9.195, 23.92], [2.255, 0.145, 22.406], [7.505, 9.522, 22.102], [2.238, 8.15, 20.099], [7.51, 5.438, 18.28], [4.003, 9.526, 22.109], [2.176, 9.492, 18.572], [0.505, 2.802, 23.513], [4.0, 1.632, 19.776], [9.256, 6.752, 23.86], [0.566, 1.702, 19.838], [9.255, 5.383, 22.392], [2.254, 5.389, 22.397], [3.967, 6.93, 19.775], [5.773, 0.397, 20.23], [5.758, 3.949, 23.931], [0.576, 0.263, 18.419], [2.268, 0.377, 20.274], [5.753, 6.755, 23.859], [0.507, 1.554, 21.926], [7.505, 2.8, 23.509], [9.457, 3.533, 16.37], [9.456, 0.448, 16.434], [9.254, 9.192, 23.918], [0.48, 5.406, 18.347], [9.256, 4.303, 18.407], [9.256, 0.139, 22.401], [7.596, 0.264, 18.485], [7.503, 6.796, 21.905], [2.292, 4.291, 18.507], [0.737, 9.861, 14.719], [5.758, 3.79, 16.447], [6.798, 2.395, 16.445], [2.51, 9.536, 16.291], [3.142, 6.962, 15.116], [9.614, 4.365, 14.106], [2.362, 4.509, 16.409], [3.571, 2.328, 15.725], [3.394, 7.832, 17.967], [10.397, 1.988, 16.5], [1.091, 1.75, 15.265], [1.864, 5.686, 15.241], [1.724, 4.396, 13.809], [5.166, 2.108, 13.957], [3.683, 8.219, 16.267], [7.488, 9.921, 15.25], [7.537, 2.844, 18.023], [5.354, 8.754, 16.331], [4.044, 5.425, 18.397], [5.989, 0.859, 16.584]]}, "structure_after_r2SCAN": {"cell_angstrom": [10.5, 10.5, 29.0], "elements": "O O Si Si Si Si O Si O O O Si O O O O O O O O Si Si Si Si O O O O O O O Si O O O O O O Si O Si O O O Si Si Si Si O O Si Si Si O O O Si O O O O O O Si Si Si O O O O O O Hf O O O Hf O Hf O O Hf Hf O Hf O O O O Hf O Hf Hf O O O O O O O O O O O O O O O O Hf O O Hf Hf O Hf O O O O Hf Hf Hf O Hf Hf Hf Hf O O O O O O Hf O O O O Hf Hf O O Hf Sr O Ge O O Sr O Sr O Ge O Ge O O Ge Sr O O O O", "tags": "01000011111001110101001001000010001001101101101111101111101100010011000011211122222122212221112211222121211111121222211212121221121122211211212111111111111111111111", "positions_angstrom": [[1.488, 1.186, 6.868], [1.594, 0.808, 11.111], [5.208, 3.607, 6.212], [2.001, 6.512, 8.433], [0.108, 1.765, 7.563], [2.524, 10.424, 6.642], [0.792, 3.292, 11.37], [6.741, 1.965, 13.393], [2.917, 5.054, 11.672], [3.08, 2.508, 12.351], [7.754, 2.077, 14.699], [10.142, 4.735, 7.862], [2.964, 9.984, 8.161], [10.361, 8.848, 9.754], [3.904, 1.357, 10.089], [7.318, 3.225, 12.49], [0.076, 7.246, 5.069], [7.254, 0.581, 12.687], [6.92, 10.474, 6.081], [3.656, 10.259, 12.288], [5.449, 0.636, 6.415], [6.545, 5.991, 6.354], [4.293, 5.843, 11.367], [3.738, 6.014, 6.077], [5.057, 3.62, 7.829], [8.337, 7.224, 9.646], [7.717, 6.801, 5.598], [5.443, 2.107, 5.735], [2.614, 6.814, 5.244], [1.752, 9.341, 5.71], [2.128, 7.242, 9.817], [5.653, 4.68, 8.892], [9.348, 0.839, 7.053], [1.266, 7.563, 7.437], [8.111, 9.623, 10.826], [9.539, 5.99, 7.042], [3.376, 6.123, 7.662], [4.284, 9.32, 10.039], [0.862, 7.888, 10.632], [9.103, 8.836, 6.183], [3.133, 1.126, 11.534], [0.164, 1.816, 9.174], [10.342, 3.314, 7.082], [8.201, 5.387, 11.575], [9.089, 5.97, 10.346], [9.23, 7.217, 5.998], [2.089, 3.8, 12.28], [6.868, 4.424, 11.541], [4.592, 5.524, 9.8], [9.269, 4.758, 9.262], [0.366, 1.804, 10.79], [4.172, 0.146, 9.04], [3.502, 8.858, 11.407], [10.44, 6.597, 11.054], [1.834, 8.645, 11.693], [9.322, 9.567, 13.206], [8.651, -0.015, 12.101], [7.96, 9.428, 8.278], [9.549, 1.248, 11.528], [6.592, 3.956, 10.003], [6.523, 4.466, 5.786], [3.907, 4.44, 5.649], [3.986, 0.092, 5.895], [8.695, 8.808, 9.596], [1.427, 7.761, 5.82], [8.323, 10.082, 6.851], [5.595, 5.231, 12.14], [4.178, 7.424, 11.778], [5.176, 6.732, 5.887], [1.083, 5.178, 8.473], [6.45, 5.825, 8.004], [5.37, 0.556, 8.034], [7.625, 1.166, 19.624], [2.356, 5.093, 20.01], [7.621, 3.72, 21.904], [0.552, 7.771, 18.003], [5.992, 9.145, 18.133], [9.346, 7.62, 19.902], [7.622, 7.501, 23.283], [0.627, 6.254, 21.701], [4.122, 3.725, 21.913], [5.872, 4.836, 22.187], [4.12, 7.504, 23.288], [4.115, -0.429, 18.214], [5.872, -0.408, 22.195], [0.622, 3.724, 21.913], [9.371, 0.955, 23.676], [5.904, 2.355, 19.73], [2.371, 0.96, 23.683], [4.121, 2.256, 23.307], [5.872, 0.957, 23.673], [0.597, 6.426, 19.575], [7.622, 6.457, 19.491], [2.328, 2.37, 19.831], [2.372, 8.652, 23.72], [2.372, 3.404, 23.726], [4.018, 2.421, 17.984], [5.784, 7.619, 19.432], [9.368, 3.4, 23.725], [0.624, 8.978, 21.903], [4.114, 1.006, 21.72], [7.811, 7.82, 17.851], [2.37, 6.209, 23.666], [0.746, 2.276, 17.819], [7.62, 1.002, 21.718], [9.396, 2.373, 19.684], [0.436, 6.22, 15.058], [5.896, 5.155, 20.036], [9.34, 5.107, 19.995], [5.789, 3.817, 18.343], [9.39, -0.15, 20.076], [4.11, 6.254, 21.702], [9.419, 9.02, 18.468], [0.624, 7.502, 23.288], [5.874, 8.648, 23.715], [2.372, -0.402, 22.201], [7.622, 8.975, 21.897], [2.352, 7.632, 19.886], [7.633, 4.938, 18.097], [4.12, 8.979, 21.903], [2.286, 8.997, 18.372], [0.622, 2.255, 23.308], [4.109, 1.126, 19.574], [9.373, 6.205, 23.655], [0.672, 1.174, 19.631], [9.372, 4.836, 22.187], [2.371, 4.842, 22.192], [4.069, 6.424, 19.592], [5.906, -0.151, 20.013], [5.875, 3.402, 23.726], [0.662, -0.254, 18.196], [2.376, -0.153, 20.056], [5.87, 6.208, 23.654], [0.623, 1.007, 21.72], [7.622, 2.253, 23.304], [9.65, 3.188, 16.17], [9.539, 0.134, 16.166], [9.37, 8.645, 23.713], [0.59, 4.915, 18.168], [9.372, 3.798, 18.264], [9.373, -0.408, 22.196], [7.689, -0.252, 18.196], [7.62, 6.248, 21.699], [2.394, 3.795, 18.323], [0.767, 9.364, 14.692], [5.862, 3.467, 16.292], [6.881, 2.06, 16.26], [2.647, 9.055, 16.111], [3.342, 6.503, 14.954], [9.528, 4.398, 14.184], [2.416, 4.102, 16.228], [3.717, 1.853, 15.56], [3.588, 7.379, 17.781], [10.544, 1.611, 16.25], [1.299, 1.273, 15.112], [1.934, 5.393, 15.184], [1.545, 4.272, 13.702], [5.225, 1.943, 13.697], [3.856, 7.782, 16.084], [7.55, 9.622, 15.107], [7.686, 2.364, 17.823], [5.517, 8.334, 16.144], [4.137, 4.943, 18.212], [6.029, 0.553, 16.29]]}, "run_times": ["melt and quench of 2 cells with the learned potential PET-MAD, 64 runs (164 atoms): 3,518 to 6,139 s each on 4 vCPUs (AMD EPYC).", "r²SCAN relaxation, 128 runs (164 atoms): 112 to 991 s each on 16 vCPUs (AMD EPYC, Intel Xeon).", "HSE06 single point, 4 runs (164 atoms): 433 to 729 s each on 16 vCPUs (AMD EPYC, Intel Xeon)."]}